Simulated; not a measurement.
{"formula": "LaTi2Al20", "space_group": "Fd-3m", "property": "sound speeds, the Debye temperature, and rough estimates of the thermal conductivity", "method": {"name": "Christoffel's equation for sound, starting from the crystal as relaxed in revPBE+D3", "program": "dft", "run_in": "revPBE+D3", "by_quantity": ["Debye temperature, longitudinal speed of sound, transverse speed of sound: revPBE+D3, from the elastic constants"], "in_general": "The elastic constants, from strained cells in the ground state's own method, give the speeds and the Debye temperature. Cahill's model gives the conductivity of a glass, and Slack's formula a rough one for the crystal, with no scattering calculated and the anharmonicity guessed from Poisson's ratio. In our test on 51 measured crystals, with r²SCAN's elastic constants, Slack's was typically off by a factor of 2.6, either way. The ground state's own program gives the stresses. Our own scripts fit the elastic constants to them, and apply the published formulas."}, "structure": {"origin_choice": 2, "cell": {"a": 14.453}, "sites": [["La", "8a", 0.125, 0.125, 0.125], ["Ti", "16d", 0.5, 0.5, 0.5], ["Al", "16c", 0, 0, 0], ["Al", "48f", 0.4874, 0.125, 0.125], ["Al", "96g", 0.0591, 0.0591, 0.3256]], "relaxed_in": "revPBE+D3", "starting_structure": "a measured one from the Crystallography Open Database"}, "values": {"longitudinal_sound_speed_of_a_polycrystal_in_km/s": 7.59, "shear_sound_speed_of_a_polycrystal_in_km/s": 4.67, "Debye_mean_of_the_sound_speeds_in_km/s": 5.15, "highest_sound_speed_in_any_direction_in_km/s": 7.8, "lowest_sound_speed_in_any_direction_in_km/s": 4.32, "acoustic_impedance_of_a_polycrystal_in_MRayl": 25.9, "Debye_temperature_from_the_elastic_constants_in_K": 603, "least_lattice_thermal_conductivity_at_300_K_by_Cahill's_model_in_W/(m_K)": 1.17, "lattice_thermal_conductivity_at_300_K_by_Slack's_formula_in_W/(m_K)": null}, "notes_on_the_results": {"notes": ["Sound, from the elastic constants by the DFT code's revPBE+D3: in a polycrystal 7.59 km/s lengthwise and 4.67 in shear, from a bulk modulus of 97.2 GPa, a shear modulus of 74.4 GPa and a density of 3.41 g/cm³. Its acoustic impedance is 25.9 MRayl.", "The three waves' speeds in km/s are 7.31, 4.92 and 4.92 along a. Over all directions they range from 4.32 to 7.80.", "Debye temperature: 603 K, from a mean speed of 5.15 km/s, which is over the single crystal's directions and weights the slowest waves most.", "Cahill's model gives 1.17 W/(m K) at 300 K for the conductivity that its lattice would have as a glass, which is roughly the least that it could have.", "In revPBE+D3 it is a metal, whose electrons carry and scatter heat, so Slack's estimate is left out."]}, "run_times": {"this_calculation": ["revPBE+D3 relaxation in a fixed cell for the elastic constants, 2 runs (46 atoms, 7×7×7 k-mesh): 82 s (5 steps) and 2.1 min (4 steps) on 16 vCPUs."]}}